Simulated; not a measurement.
{"formula": "V5Cr4Ir", "space_group": "P4/mmm", "property": "magnetic moments under pressure", "method": {"name": "r²SCAN, from cells of slightly less and more volume with the shape and atoms relaxed, at 0 K", "program": "dft", "known_error": "In our tests of r²SCAN on three strongly magnetic metals, the net moment's fall with pressure was within 12% of the measured one in two of them, but three times too small in YFe₂, and in 29 crystals whose d ln m/d ln V was 1 or more, another meta-GGA found no magnetic order in half, and typically differed by a factor of two in the rest."}, "notes": ["r²SCAN can give V, Cr or Mn moments that are too large, or that the real metal lacks, and may then make it far too soft. In one test, on ten metals in which a third or more of the atoms were of those elements and had at least 1 μB, three bulk moduli were 24 to 43% below the measured ones, and the rest within 18%.", "The values leave out spin–orbit coupling.", "The remaining notes are on the crystal's structure and ground state.", "r²SCAN puts the magnetic metals Cr, Fe and Co too low in energy beside many of their compounds, so one that has been made can seem unstable, most of all where that element is among its competing phases.", "r²SCAN can give a metal moments that are too large, or that the real one lacks, and can choose the wrong order."], "values": {"log_moment_slope_with_log_volume": 5.91, "hydrostatic_bulk_modulus_GPa": 151}, "structure": {"cell": {"a": 2.943, "c": 14.824}, "sites": [["V", "1a", 0, 0, 0], ["V", "2g", 0, 0, 0.198], ["V", "2g", 0, 0, 0.391], ["Cr", "2h", 0.5, 0.5, 0.0992], ["Cr", "2h", 0.5, 0.5, 0.298], ["Ir", "1d", 0.5, 0.5, 0.5]], "relaxed_in": "r²SCAN", "starting_structure": "a calculated one from the Alexandria database"}, "ground_state": {"method": "r²SCAN", "program": "dft", "energy_above_hull_meV_per_atom": 102, "magnetic_order": "ferrimagnetic"}, "notes_on_the_results": {"notes": ["With 2% less and more volume (steps of 0.02 in ln V), and the shape and atoms relaxed, in the same magnetic order, the pressure changes by +3.18 and −2.85 GPa, which is a bulk modulus of 151 GPa. Each 1% of volume changes a by 0.33% and c by 0.34%.", "The integral of the spin density's size, which is 1.18 μB per atom, changes by −12.32% when squeezed and by +11.32% when stretched, so d ln m/d ln V is 5.91. The net moment changes by +0.006 and −0.011 μB per formula unit."]}, "run_times": {"this_property": ["r²SCAN relaxation in a fixed cell, 5 runs (10 atoms, 676 k-points, spin-polarised): from 17 s (1 step) to 72 s (3 steps) on 16 vCPUs (Intel Xeon), summing to 3.2 min."]}}